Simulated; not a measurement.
{"formula": "GdCuOTe", "space_group": "P4/nmm", "property": "magnetocrystalline anisotropy and orbital moments", "method": {"name": "r²SCAN with spin–orbit coupling, in the projected form, by second variation, and then self-consistently", "program": "dft", "known_error": "On insulators of Gd and Eu in our tests, the results that passed our checks missed the measured anisotropy by up to 0.4 meV for each such atom. r²SCAN has no unique form for spins that can tilt. On 60 random magnets with small cells, in the DFT code but with older PAW data and coarser k-meshes, the spin–orbit part in its multicollinear form, which we trust less, differed from the projected form's by a median of 21%, and had the other sign for 6."}, "notes": ["These values belong to the calculated collinear order, which may well not be the real one, and another order would have others.", "In the calculated order, spins are opposed in all of the Gd–Gd pairs at 3.61 Å and in none at 4.02 Å. The real crystal's pattern can be another.", "A half-filled f shell has next to no orbital moment, so its own anisotropy is small. In our tests on gadolinium and on compounds of it and of europium, the results that passed our checks missed the measured anisotropy by up to 0.4 meV for each such atom in insulators, in r²SCAN, and by up to 1.8 in metals, in PBEsol.", "The anisotropy is for 0 K, and includes the dipolar energy. We haven't tested the orbital moments against measurements.", "The remaining notes are on the crystal's structure and ground state.", "The gap in r²SCAN is typically 20 to 30% too narrow, by our tests.", "With spin–orbit coupling a gap in r²SCAN is usually too narrow, so it needn't be nearer the real one than the gap without.", "r²SCAN can choose the wrong magnetic order, or give one to a crystal that really has none."], "caution": "Some of these results are doubtful; see the notes after them.", "structure": {"origin_choice": 2, "cell": {"a": 4.021, "c": 9.378}, "sites": [["Gd", "2c", 0.25, 0.25, 0.3818], ["Cu", "2a", 0.75, 0.25, 0], ["O", "2b", 0.75, 0.25, 0.5], ["Te", "2c", 0.25, 0.25, 0.8167]], "relaxed_in": "r²SCAN", "starting_structure": "a calculated one from the Open Quantum Materials Database"}, "values": {"anisotropy_constant_MJ_per_m3": -0.14, "anisotropy_energy_meV_per_magnetic_atom": -0.067, "easy_plane_at_right_angles_to": "c", "direction_is_clear_of_the_known_error": false, "orbital_moments_μB": {"spins along c": {"Gd": 0.021}, "spins along a": {"Gd": 0.02}}}, "ground_state": {"method": "r²SCAN", "program": "dft", "energy_above_hull_meV_per_atom": 33, "magnetic_order": "antiferromagnetic"}, "notes_on_the_results": {"notes": ["Spin–orbit coupling is added to the collinear state by second variation, and then self-consistently. In r²SCAN the spin moments within atomic spheres are Gd ±6.85 μB. Without spin–orbit coupling, and on a rough k-mesh, the gap is about 1.5 eV. With the coupling, the narrowest in the self-consistent runs is 1.25 eV.", "The spins come out lying in the plane at right angles to c. Along c they cost 0.067 meV per magnetic atom more, so K = −0.142 MJ/m³, to within about 0.004 from the k-points and their smearing. K is less than semilocal functionals can miss by for half-filled f shells, so which direction is easier isn't settled.", "In meV per magnetic atom, the energy along a less that along c is made of +0.118 from spin–orbit coupling in second variation, −0.005 from making it self-consistent and −0.181 from the dipolar fields between the atoms (without a sample's shape). Half the change in each element's spin–orbit energy is Gd +0.070, Cu −0.001, O +0.008, Te +0.009. That splits what two elements cause together equally between them, and would add up to the first part if second order were exact.", "Orbital moments are means over a site's atoms, projected on orthogonalised (Löwdin) atomic orbitals, in second variation, and positive where parallel to the atom's spin.", "The dipolar part is summed over the spin density of the run without spin–orbit coupling. It leaves out each atom's field on itself, taking an atom to be all the points that lie nearest to it. With touching spheres as the atoms, it would be −0.179 meV per magnetic atom, in place of −0.181.", "In its projected form, r²SCAN sees the spin density only along the direction that is being tested, so a tilt of the spins away from that direction has no exchange field.", "The finest k-mesh has 512 points, with a smearing of 0.05 eV. The directions are compared by their free energies at that smearing. The PAW data and the cutoff, of 594 eV, are the defaults of the DFT code."]}, "run_times": {"this_property": ["r²SCAN single point (8 atoms, 64 k-points, spin-polarised): 22 s on 8 vCPUs (Intel Xeon).", "NumPy and SciPy, dipolar sum over the spin density: 5 s on 8 vCPUs (Intel Xeon).", "r²SCAN single point with force-theorem magnetic anisotropy, continued from the converged state, 2 runs (8 atoms, 64 k-points, spin-polarised): 33 s and 89 s (512-point k-mesh for the non-self-consistent bands) on 8 vCPUs (Intel Xeon).", "r²SCAN+SOC single point, 2 runs (8 atoms, 512 k-points, non-collinear): 2.1 to 6.9 min each on 8 vCPUs (Intel Xeon).", "Together these used 92 vCPU-minutes."]}}